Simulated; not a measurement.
{"formula": "CuAlTeSe", "space_group": "I2_12_12_1", "property": "surface energy and band edges", "of": {"face": "(1 0 1)", "terminations": ["Se, with Al at 0.67 Å beneath it as cut", "Cu, with Te at 0.59 Å beneath it as cut"]}, "method": {"name": "r²SCAN on a slab, with HSE06 for the band edges that are marked so", "program": "dft", "known_error": "In our tests on ten faces, ionisation energies were on average 0.4 eV off in HSE06 and 0.8 in r²SCAN, and up to 1.1 and 1.7 too low (MgO), and seven faces' affinities 0.3 and 0.4 eV off on average, and up to 0.9 and 1.2; the surface energy is untested."}, "notes": ["The cut breaks 5.3 Cu–Se (2.46 Å), 2.7 Al–Te (2.61 Å) and 2.7 Cu–Te (2.56 Å) bonds per nm², for the two new faces together.", "The slab's two sides differ, so its energy and stress are their means, and any pair of numbers is in the order of the terminations.", "The slab is bare and stoichiometric. A learned potential (PET-OMat) chose its cut and starting positions, from which r²SCAN relaxed it, with its middle held. A reconstruction may have been missed.", "The remaining notes are on the crystal's structure and ground state.", "r²SCAN puts Cu's and Ag's filled d levels too high, so such a compound's gap is typically 0.6 to 1.1 eV too narrow, and can close.", "With spin–orbit coupling a gap in r²SCAN is usually too narrow, so it needn't be nearer the real one than the gap without."], "caution": "Some of these results are doubtful; see the notes after them.", "structure": {"cell": {"a": 5.835, "b": 5.831, "c": 11.495}, "sites": [["Cu", "4c", 0, 0.25, 0.1362], ["Al", "4c", 0, 0.25, 0.6341], ["Te", "4b", 0.25, 0.0091, 0], ["Se", "4a", 0.7447, 0, 0.25]], "relaxed_in": "r²SCAN", "starting_structure": "a calculated one from the Open Quantum Materials Database", "slab": {"atoms": 32, "thickness_A": 20.8, "surface_cell": {"a": 5.83, "b": 7.07, "gamma": 114.3}}}, "values": {"mean_surface_energy_J_per_m2": 0.37, "ionisation_energy_eV": [5.38, 5.03], "electron_affinity_eV": [4.17, 3.82], "ionisation_energy_hse06_eV": [5.86, 5.54], "electron_affinity_hse06_eV": [4.03, 3.71], "mean_tensile_surface_stress_averaged_over_directions_N_per_m": 0.2, "outer_atoms_move_out_from_slab_middle_A": [{"Se": -0.22}, {"Cu": -1.09}]}, "ground_state": {"method": "r²SCAN", "program": "dft", "energy_above_hull_meV_per_atom": 26, "magnetic_order": "none"}, "notes_on_the_results": {"notes": ["Relaxing moves Cu atoms by up to 1.4 Å, so the values are of a face that has rearranged, and may no longer end as it was cut.", "The values leave out spin–orbit coupling, which takes the crystal's gap from 1.21 to 1.11 eV, and can move both band edges."]}, "run_times": {"this_property": ["The learned potential PET-OMat, first guess at the structure, which DFT may not use (8 atoms): 7 s on 4 vCPUs (Intel Xeon).", "The learned potential PET-OMat, screening and relaxations of candidate slabs, 3 runs (at most 128 atoms): from 26 s (1 face) to 3.6 min (14 faces) on 16 vCPUs (AMD EPYC), summing to 5.1 min.", "r²SCAN single point, 8 runs (cell with vacuum): from 11 s (24 atoms, 12 k-points) to 25 s (32 atoms, 12 k-points) on 16 vCPUs (AMD EPYC), summing to 2.5 min.", "r²SCAN single point, 7 runs: from 13 s (8 atoms, 54 k-points) to 33 s (24 atoms, 9 k-points, cell with vacuum) on 4 vCPUs (AMD EPYC), summing to 2.6 min.", "r²SCAN relaxation in a fixed cell, 6 runs (9 k-points, cell with vacuum): from 22 s (24 atoms, 5 steps) to 46 s (40 atoms, 7 steps) on 16 vCPUs (AMD EPYC), summing to 3.1 min.", "r²SCAN single point with band energies, 3 runs (cell with vacuum): from 49 s to 67 s (both of those: 32 atoms, 12 k-points, bands at 29 k-points) on 16 vCPUs (AMD EPYC), summing to 3.0 min.", "r²SCAN single point with band energies, 2 runs (8 atoms, bands at 1 k-point): 9 s (75 k-points) and 10 s (32 k-points) on 4 vCPUs (AMD EPYC).", "HSE06 single point with band energies (8 atoms, 75 k-points, bands at 2 k-points): 31 s on 16 vCPUs (AMD EPYC).", "HSE06 single point, 3 runs (24 atoms, cell with vacuum): from 34 s (4 k-points) to 53 s (6 k-points) on 16 vCPUs (AMD EPYC), summing to 2.2 min.", "Together these used 4.6 vCPU-hours.", "These runs were for 3 cuts of its faces together."]}}